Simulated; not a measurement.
{"formula": "Rb2Mn2C12O12·2H2O", "space_group": "P2_1/c", "property": "effective masses", "method": {"name": "r²SCAN+rVV10 without spin–orbit coupling or phonons, as the bare bands' conductivity masses, averaged over each edge's carriers at 300 K", "program": "The DFT code and BoltzTraP2 26.3.1"}, "notes": ["A carrier's mass is the harmonic mean over directions.", "The distance to the next band is the least at one k-point, among the states within 0.1 eV of the edge.", "The moments are held in their order, which a real crystal may have lost at 300 K. Another order, even of nearly the same energy, can halve or double a heavy mass.", "Values are capped at 50 mₑ. A heavier mass is only rough, and the interpolation's noise can make it far too light.", "Coordinates of k are in the reciprocal axes of the conventional cell.", "The remaining notes are on the crystal's structure and ground state.", "Without a U, the gap in r²SCAN+rVV10 of a compound with moments on an open d shell can be several times too narrow.", "r²SCAN+rVV10 can choose the wrong magnetic order, or give one to a crystal that really has none."], "caution": "Some of these results are doubtful; see the notes after them.", "structure": {"cell": {"a": 8.369, "b": 10.937, "c": 9.347, "beta": 118.32}, "sites": [["Rb", "4e", 0.1247, 0.1785, 0.1326], ["Mn", "4e", 0.4178, 0.5985, 0.6817], ["H", "4e", 0.3808, 0.1093, 0.4828], ["H", "4e", 0.418, 0.2478, 0.5228], ["C", "4e", 0.0564, 0.5594, 0.9012], ["C", "4e", 0.1251, 0.6128, 0.7921], ["C", "4e", 0.1179, 0.0096, 0.6682], ["C", "4e", 0.1724, 0.5528, 0.0684], ["C", "4e", 0.2422, 0.0302, 0.8474], ["C", "4e", 0.3441, 0.6266, 0.1367], ["O", "4e", 0.0448, 0.6997, 0.7016], ["O", "4e", 0.2103, 0.5267, 0.4478], ["O", "4e", 0.2615, 0.5549, 0.7993], ["O", "4e", 0.3283, 0.7317, 0.0761], ["O", "4e", 0.3664, 0.1088, 0.8829], ["O", "4e", 0.3871, 0.1718, 0.559], ["O", "4e", 0.4899, 0.5845, 0.2482]], "relaxed_in": "r²SCAN+rVV10", "starting_structure": "a measured one from the Crystallography Open Database"}, "values": {"electron_mass_mₑ": 42, "electron_masses_by_direction_mₑ": {"at 17° from c": 33, "at 17° from the normal to the bc plane": 45, "along b": "over 50"}, "electron_density_of_states_mass_mₑ": 15, "effective_density_of_conduction_states_at_300_K_per_cm3": 1.5e+21, "conduction_bottom_at": "Γ", "distance_to_the_next_conduction_band_of_its_spin_eV": 0.0, "hole_mass_mₑ": "over 50", "hole_masses_by_direction_mₑ": {"along c": "over 50", "along b": "over 50", "normal to the bc plane": "over 50"}, "hole_density_of_states_mass_mₑ": 20, "effective_density_of_valence_states_at_300_K_per_cm3": 2.2e+21, "valence_top_at": "zone-boundary point k = (0.5, 0, 0)", "distance_to_the_next_valence_band_of_its_spin_eV": 0.0}, "ground_state": {"method": "r²SCAN+rVV10", "program": "dft", "energy_above_hull_meV_per_atom": 123, "magnetic_order": "antiferromagnetic"}, "notes_on_the_results": {"notes": ["Electrons, whose edge lies at Γ: 32.8 mₑ at 17° from c, 44.6 at 17° from the normal to the bc plane and 52 along b, with a harmonic mean of 41.6. Their density-of-states mass, with all bands and valleys, is 15.3 mₑ. At the edge's own wavevector, the next band of its spin lies 0.06 eV higher. Among the states within 0.1 eV of the edge, that vertical distance falls to zero.", "The valence band comes within 0.02 eV of its top at Γ too.", "Holes, whose edge lies at the zone-boundary point k = (0.5, 0, 0): 67 mₑ along c, 74 along b and 890 normal to the bc plane, with a harmonic mean of 100. Their band comes within 0.02 eV of that edge at Γ, where the gap counts as direct. Their density-of-states mass, with all bands and valleys, is 19.5 mₑ. At the edge's own wavevector, the next band of its spin lies 0.06 eV lower. Among the states within 0.1 eV of the edge, that vertical distance falls to zero.", "The gap of these bands, 1.84 eV, is well under HSE06's, 3.39, so their edges may be other states than the real ones, or have other shapes.", "A check of the slopes at some points suggests that the interpolation makes the electrons about 10% too heavy."], "on_the_method": {"known_error": "We have no test on magnets or on bands as narrow as its electrons' and holes', whose masses depend strongly on the functional, and whose real carriers often hop as small polarons."}}, "run_times": {"this_property": ["r²SCAN+rVV10 single point with band energies, 4 runs (68 atoms, 60 k-points, spin-polarised): from 1.8 min (bands at 32 k-points) to 9.5 min (bands at 320 k-points) on 16 vCPUs (AMD EPYC), summing to 23 min.", "BoltzTraP2, band interpolation and Boltzmann transport (68 atoms, 12 bands, 42 irreducible k-points): 3 s on 4 vCPUs (Intel Xeon).", "Together these used 6.1 vCPU-hours."]}}